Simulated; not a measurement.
{"material": "amorphous SiO₂/largely crystalline HfO₂ with an oxide layer of 50% Al and 50% Mg, at 3.6×10¹⁴ cations/cm²", "family": "thinner and thicker dipole layers between amorphous silica and largely crystalline hafnia", "design": {"dopant": "Mg", "codopant": "Al", "share": 50, "cations": 4}, "added_cations_1e14_per_cm2": {"Al": 1.81, "Mg": 1.81}, "method": "Learned potentials made this structure. NEP89 quenched the two films, and PET-MAD relaxed them, and then, with every mass set to 25 u, melted the middle of the stack at 5000 K, held it at 3200 K for 4.5 ps, cooled it to 1400 K in 9 ps and then to 100 K, and relaxed it. r²SCAN in our DFT code at 500 eV (PAW, Γ point, dipole correction) then relaxed it for up to 12 steps, towards 0.12 eV/Å. Atoms tagged 0 stayed where the potentials put them, and those tagged 2 moved as one body. The undoped stacks' and crystalline oxides' values were calculated beforehand in our DFT code, with the same PAW files. A threshold shift is the vacuum step of a blank, which is the same stack with a layer of HfO₂, less this stack's. The blank's layer has as many cations as this one. What HSE06 adds to the blank is taken from a blank with eight. No cell was tested for whether bonds still join the silica to the hafnia.", "check_against_measurements": {"summary": "At these doses this method failed its check, on La, Al and Y. With 4 cations their shifts from the blank were 0.165 V off (root mean square), where predicting no shift gives 0.166, and with 12 they were 0.37 V off, against 0.29. From the stack with no layer, which wasn't the check's zero, they were 0.05 and 0.20 V off. At both doses the three came out in the measured order, and differences between them were 0.04 and 0.31 V off, against 0.26 and 0.47 for predicting none. The measured values were interpolated or scaled from other doses. The other elements, and the gap, thickness and energy, are unchecked.", "properties": {}}, "limits": "There is no silicon channel, gate metal or fixed charge, and the layer was put at the interface by hand. The potentials have no explicit long-range electrostatics. PET-MAD's energies favour large dipoles more than r²SCAN's do, so it probably exaggerates differences between layers. The slab's free faces can set its gap. The melt's height is fixed by an assumed volume for each oxide, which the added thickness mostly repeats.", "zero_of_the_shifts": "The blank only adds HfO₂ to HfO₂, which should shift nothing, yet its vacuum step lies 0.21 ± 0.05 V from that of the stack with no layer, for an unknown cause. So the zero of these shifts is unsure by about that much, and those from the blank were mostly more negative than the measured ones. This layer's mean shift is negative from the blank and positive from the stack with no layer, so the calculation doesn't show which way it moves a threshold.", "cells": 126, "threshold_shift_V": {"mean": -0.054, "standard_error": 0.075}, "added_thickness_angstrom": {"mean": 0.902, "standard_error": 0.02}, "slab_gap_r2SCAN_plus_HSE06_opening_eV": {"mean": 4.976, "standard_error": 0.051}, "energy_per_cation_from_crystalline_oxide_eV": {"mean": 0.301, "standard_error": 0.071}, "single_cells_shifts_V": [0.29, -0.61, -1.06, -0.44, -0.1, -0.19, -0.69, -0.18, -1.62, 1.77, 1.38, -0.07, -0.79, 0.95, -0.51, -1.33, -0.07, -0.45, -0.52, 1.24, -0.47, -1.02, -0.04, -0.13, -0.73, 0.09, 0.16, -0.29, -0.91, 0.13, -0.3, 0.57, -1.07, -1.33, -0.32, -0.47, 0.55, -1.2, -0.09, 1.66, -0.33, -0.66, -0.67, 1.42, -0.96, -0.24, -0.13, 0.2, 0.89, 0.06, 0.01, 0.91, -0.32, 0.29, -0.54, -1.37, 0.22, -1.15, -0.04, 0.7, 1.85, 0.82, -0.35, 0.23, -0.37, -0.95, 0.61, -1.59, 0.1, 0.74, 0.92, 0.86, -0.19, -1.26, 0.82, 1.3, -0.03, -0.81, -1.84, 0.84, -0.61, 0.35, -1.27, -0.09, 0.86, -0.56, -0.35, -0.35, 1.97, 0.68, 0.52, 0.18, 0.55, 0.77, -2.42, -0.93, -0.1, 0.83, 0.5, 0.51, 0.96, 1.3, -0.82, -0.62, 0.41, -0.55, -1.05, -0.44, 0.19, 0.21, -1.09, -0.08, -0.0, 0.51, -0.08, 0.22, 0.8, -0.72, 0.41, -1.12, -0.81, -0.29, 0.02, 0.4, 2.47, 0.15], "report": "Means over 126 cells, each ± its standard error. Learned potentials melted, quenched and relaxed them, and r²SCAN relaxed their middles further.\nLeft out: 2 because the gap was under 0.2 eV.\nThreshold shift from the blank: −0.05 ± 0.07 V. Single cells scatter by 0.84 V, with quartiles of −0.61, −0.09 and +0.51 V.\nThat is a dipole of −0.04 ± 0.05 D for each added cation, counted positive where the hafnia's side is positive.\nFrom the stack with no layer, the shift would be +0.16 ± 0.08 V. At this dose that zero came nearer the measurements, on the three elements that were compared. The two zeros give opposite signs here.\nFormal ionic charges on the same atoms, with no electronic screening, would give −0.06 ± 0.28 V from the blank.\nIn 3 of the cells, HSE06 at fixed atoms moves the shift by −0.02 ± 0.01 V. That isn't included.\nMeasured with Al alone, in other stacks: +40 mV for each 10¹⁴/cm² (Suarez-Segovia et al., IEEE Electron Device Letters), and +0.12 V for 0.56 nm of its oxide (Zheng et al., IEEE Transactions on Electron Devices, 2022).\nMeasured with Mg alone, in other stacks: −0.2 V (Ritzenthaler et al., ICICDT 2015) and −0.5 V (Sato et al., VLSI Symposium 2008), both at unknown doses.\nAl: effective coordination number 4.0, with Al–O bonds of 1.78 Å. Of its oxygens, 49% also bind Si and 60% Hf. Its depths have a standard deviation of 1.6 Å.\nMg: effective coordination number 4.0, with Mg–O bonds of 2.01 Å. Of its oxygens, 57% also bind Si and 62% Hf. Its depths have a standard deviation of 2.0 Å.\nAgainst the stack with no layer, Si–O–Si bridges change by −1.9 ± 0.2 a cell, and oxygens on just one Si by +3.9 ± 0.3. Against the blank, whose HfO₂ itself opens about two bridges, they change by −0.4 ± 0.2 and +0.8 ± 0.3.\nThickness added to the stack with no layer: +0.90 ± 0.02 Å. The melt was held 0.86 Å taller, by an assumed 23.8 Å³ for each added cation with its oxygen, so this thickness mostly repeats an input.\nGap of the whole slab: 4.98 ± 0.05 eV, against 5.13 in the blank. It is r²SCAN's mean of 3.92 eV, plus the 1.05 eV that HSE06 adds in 3 of the cells.\nIn r²SCAN the highest filled state lies 95% on O, with 28% in the two unmelted outer layers. In r²SCAN the lowest empty state lies 54% on Hf, 43% on O, with 66% in the two unmelted outer layers. A state's shares are as our DFT code divides it among the atoms, and another division would give other shares.\nEnergy to take in a cation from Al₂O₃ (space group 167, relaxed in r²SCAN in VASP) and MgO (space group 225, relaxed in r²SCAN in VASP): +0.30 ± 0.07 eV. It includes what the fast quench leaves in the glass.\nThe blank's layer has as many cations as this one. What HSE06 adds to the blank is taken from a blank with eight. No cell was tested for whether bonds still join the silica to the hafnia.\nr²SCAN's root mean square force on the melted atoms was 0.18 eV/Å before it relaxed them. The largest force left in a cell has a median of 0.10 eV/Å, and is at most 1.98.", "run_times": ["melt and quench of 2 cells with the learned potential PET-MAD, 64 runs (153 atoms): 1,910 to 5,342 s each on 4 vCPUs (AMD EPYC, Intel Xeon).", "r²SCAN relaxation in our DFT code, 128 runs (153 atoms): 105 to 599 s each on 16 vCPUs (AMD EPYC, Intel Xeon).", "HSE06 single point in our DFT code, 3 runs (153 atoms): 315 to 392 s each on 16 vCPUs (AMD EPYC)."]}